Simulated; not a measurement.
{"subject": "a clean grain boundary", "material": "Mo (bcc)", "boundary": "Σ3 (11 11 -4)/(1 1 16)[1-10] asymmetric tilt boundary", "method": "Plane-wave PAW DFT in our DFT code, at 0 K, without vibrations or spin–orbit coupling. The cell is a periodic bicrystal of 149 atoms, with two equivalent boundaries about 15 Å apart. r²SCAN relaxed its atoms (to 0.01 eV/Å, from a shaken start in place of the program's test for saddles) and its third vector, with the other two held at r²SCAN's bulk lattice. The boundary's energy is the bicrystal's excess over the perfect crystal, on the same k-points in the plane. The work of separation is the energy to part one boundary into two faces in the same repeat, so it has no plastic work and no larger reconstruction. The faces are as the cut leaves them, and may keep part of the boundary. r²SCAN relaxed the faces on a coarser mesh, and their energy is on the bicrystal's. The values in PBEsol and RPBE are single points on r²SCAN's structures, scaled evenly to each method's own bulk volume. The bicrystal's mesh has 40 k-points, a Gaussian smearing of 0.15 eV is extrapolated to none, and the smooth cutoff's middle is 450 eV in r²SCAN, 450 eV in PBEsol and 450 eV in RPBE. The search for lower electronic states was on for these energies.", "search": "Potentials only proposed the structures. 2,320 trials, many with annealing, varied the grains' slide and the boundary's number of atoms, in one coincidence cell alone. Most ran on the learned potential NEP89, and the learned potential PET-MAD ranked the best. The first two searches, which were independent, ended on the same energy. r²SCAN relaxed 3 candidates, and this is the lowest that ended soundly, or the simplest within 0.003 J/m² plus 0.7% of it. The cut is the weakest that the potential found among 121 flat and wavy ones, with the two weakest compared in r²SCAN.", "lab_check": "This sort missed its lab check, of clean boundaries in metals. The median of three of our higher-energy boundaries stood for a polycrystal. The energies were measured hot, and ours are at 0 K. Works of separation are unchecked.", "our_tests": "These are of samples from all our crystals. Of 62 boundaries searched again, about three times as long and from other seeds, 4 fell by 3 to 5% in energy and no other by over 1%. In 30, grains 1.7 times as thick changed the energy by 1.3% on average (at most 6.5%), and the excess volume by 0.03 Å (10% of its mean). Relaxing 13 again, with no symmetry and the program's own tolerances and test for saddles, left 12 within 0.5%, while one grain of the other transformed. On six, VASP's r²SCAN was within 3% of our DFT code's in the work of separation, and in the energy within 4%, or 0.003 J/m² for a twin of 0.02.", "geometry": {"disorientation_deg": 60.0, "lower_grain's_directions": {"x": "[1-10]", "y": "[-2 -2 -11]"}, "r²SCAN_lattice_constants_A": [3.151, 3.151, 3.151], "in_series": ["the misorientation of the (111) twin, on other planes through [1-10], at 49.7° (the plane's inclination to (111))"]}, "boundary_energy_J_m2": {"r²SCAN": 1.508, "PBEsol": 1.451, "RPBE": 1.332}, "work_of_separation_J_m2": {"r²SCAN": 5.22, "PBEsol": 5.53, "RPBE": 4.54}, "agreement": "The methods agree on the sign of the boundary's energy, and span 12% of r²SCAN's value. The methods agree on the sign of the work of separation, and span 19% of r²SCAN's value.", "r²SCAN_plain_faces": {"about": "r²SCAN relaxed the perfect crystal's slab, 14 Å thick or more and in its smallest repeat, at the flat cut on this plane that the potential found weakest. Where the grains' planes differ, it's the mean of their two slabs. The work to those faces is the work of that cleaving less the boundary's energy.", "work_of_cleaving_the_perfect_crystal_J_m2": 6.72, "work_of_separation_to_those_faces_J_m2": 5.21}, "r²SCAN_form": {"about": "A bond joins atoms within 3.8 Å. An atom is disturbed if its nearest shells, of twelve or more atoms, lie, as a root mean square, over a tenth of the shortest bond from their places in either grain. A hole's radius is the distance from its middle to the nearest nucleus. Counts are for one boundary.", "excess_volume_A3_per_A2": 0.17, "repeat_in_coincidence_cells": 1, "repeat's_area_A2": 79.7, "the_boundary's_plane_is": "no mirror or glide plane", "disturbed_atoms_per_nm2": 31.4, "net_bonds_missing_per_nm2": 15.1, "bonds_cut_in_separation_per_nm2": 48.9, "shortest_distances_A": {"bicrystal": {"Mo–Mo": 2.46}, "bulk": {"Mo–Mo": 2.73}}, "roomiest_hole's_radius_A": {"bicrystal": 2.12, "bulk": 1.76}}, "r²SCAN_sites": {"about": "The 12 most disturbed of the boundary's unlike sites, and then the bulk's.", "columns": ["element", "height_over_the_boundary_A", "in_each_repeat", "bonds", "shortest_bond_A", "mean_bond_A", "voronoi_volume_A3", "bader_charge_e"], "rows": [["Mo", -0.17, 1, 12, 2.49, 2.83, 15.3, -0.13], ["Mo", -0.75, 1, 12, 2.49, 2.83, 15.3, -0.13], ["Mo", 0.41, 1, 11, 2.46, 2.78, 15.3, -0.21], ["Mo", -1.26, 1, 12, 2.46, 2.83, 15.4, -0.13], ["Mo", 0.94, 1, 13, 2.49, 2.86, 15.2, -0.07], ["Mo", 1.52, 1, 13, 2.49, 2.86, 15.2, -0.07], ["Mo", -0.31, 1, 14, 2.7, 2.92, 16.0, 0.04], ["Mo", -0.91, 1, 14, 2.7, 2.92, 16.0, 0.04], ["Mo", -2.37, 1, 12, 2.51, 2.84, 15.7, -0.13], ["Mo", -1.8, 1, 12, 2.5, 2.84, 15.6, -0.12], ["Mo", 0.34, 1, 14, 2.74, 2.98, 17.5, 0.08], ["Mo", 0.94, 1, 14, 2.72, 2.98, 17.5, 0.06], ["Mo", "bulk", null, 14, 2.73, 2.91, 15.6, 0.0]]}, "r²SCAN_other_forms": [{"repeat_in_coincidence_cells": 1, "boundary_energy_J_m2": 1.64, "excess_volume_A3_per_A2": 0.18}, {"repeat_in_coincidence_cells": 1, "boundary_energy_J_m2": 1.646, "excess_volume_A3_per_A2": 0.18}], "r²SCAN_structure": {"about": "The relaxed bicrystal, in Cartesian Å. One boundary lies at z = 14.79, and the other at about -1.", "cell": [[4.456, 0.0, 0.0], [-2.228, 17.893, 0.0], [0.0, 8.874, 29.572]], "atoms": ["Mo 1.11 9.00 0.03", "Mo 1.11 0.93 0.08", "Mo -1.11 10.65 0.24", "Mo 3.34 2.38 0.56", "Mo 1.11 12.16 0.67", "Mo 1.11 3.96 0.89", "Mo -1.11 13.62 1.13", "Mo 3.34 5.50 1.30", "Mo 1.11 15.19 1.47", "Mo 1.11 7.00 1.70", "Mo -1.11 16.74 1.88", "Mo 3.34 8.54 2.08", "Mo 1.11 18.24 2.27", "Mo 1.11 10.07 2.46", "Mo 1.11 1.88 2.65", "Mo -1.11 11.58 2.85", "Mo 3.34 3.39 3.07", "Mo 1.11 13.11 3.23", "Mo 1.11 4.92 3.44", "Mo -1.11 14.63 3.65", "Mo 3.34 6.45 3.84", "Mo 1.11 16.16 4.02", "Mo 1.11 7.97 4.24", "Mo -1.11 17.69 4.41", "Mo 3.34 9.50 4.61", "Mo 1.11 19.21 4.81", "Mo 1.11 11.03 4.99", "Mo 1.11 2.84 5.21", "Mo -1.11 12.56 5.39", "Mo 3.34 4.37 5.60", "Mo 1.11 14.07 5.78", "Mo 1.11 5.90 5.99", "Mo -1.11 15.61 6.17", "Mo 3.34 7.42 6.39", "Mo 1.11 17.13 6.58", "Mo 1.11 8.95 6.77", "Mo -1.11 18.65 6.97", "Mo 3.34 10.47 7.16", "Mo 3.34 2.29 7.37", "Mo 1.11 12.00 7.56", "Mo 1.11 3.82 7.77", "Mo -1.11 13.52 7.95", "Mo 3.34 5.34 8.16", "Mo 1.11 15.06 8.34", "Mo 1.11 6.86 8.55", "Mo -1.11 16.58 8.74", "Mo 3.34 8.39 8.94", "Mo 1.11 18.10 9.14", "Mo 1.11 9.92 9.31", "Mo -1.11 19.63 9.53", "Mo 3.34 11.44 9.71", "Mo 3.34 3.27 9.90", "Mo 1.11 12.97 10.10", "Mo 1.11 4.79 10.32", "Mo -1.11 14.50 10.48", "Mo 3.34 6.31 10.70", "Mo 1.11 16.01 10.90", "Mo 1.11 7.82 11.09", "Mo -1.11 17.54 11.28", "Mo 3.34 9.36 11.47", "Mo 1.11 19.04 11.67", "Mo 1.11 10.90 11.85", "Mo -1.11 20.59 12.08", "Mo 3.34 12.39 12.25", "Mo 3.34 4.28 12.42", "Mo 1.11 13.93 12.66", "Mo 1.11 5.74 12.88", "Mo -1.11 15.51 12.99", "Mo 3.34 7.24 13.31", "Mo 1.11 16.96 13.47", "Mo 1.11 8.90 13.52", "Mo -1.11 18.43 13.88", "Mo 1.11 20.25 14.04", "Mo 3.34 10.31 14.05", "Mo 1.11 11.78 14.47", "Mo -1.11 13.61 14.61", "Mo 3.34 5.04 15.13", "Mo 1.11 7.09 15.19", "Mo -1.11 20.70 15.43", "Mo 1.11 18.43 15.73", "Mo -1.11 16.28 15.73", "Mo 1.11 14.06 16.00", "Mo 3.34 11.78 16.30", "Mo 1.11 9.61 16.32", "Mo 3.34 7.36 16.57", "Mo 1.11 5.10 16.75", "Mo 1.11 20.83 16.97", "Mo -1.11 18.60 17.16", "Mo 1.11 16.36 17.31", "Mo 3.34 14.17 17.54", "Mo 1.11 11.94 17.74", "Mo 3.34 9.70 17.88", "Mo 1.11 7.50 18.13", "Mo 1.11 23.18 18.32", "Mo -1.11 20.95 18.53", "Mo 1.11 18.73 18.74", "Mo -1.11 16.51 18.93", "Mo 1.11 14.29 19.11", "Mo 3.34 12.07 19.33", "Mo 1.11 9.84 19.50", "Mo 3.34 7.63 19.69", "Mo -1.11 23.31 19.87", "Mo 1.11 21.08 20.10", "Mo -1.11 18.86 20.29", "Mo 1.11 16.64 20.47", "Mo 3.34 14.43 20.67", "Mo 1.11 12.20 20.88", "Mo 3.34 9.98 21.04", "Mo 1.11 7.77 21.26", "Mo 1.11 23.44 21.46", "Mo -1.11 21.22 21.66", "Mo 1.11 19.00 21.86", "Mo -1.11 16.79 22.08", "Mo 1.11 14.56 22.25", "Mo 3.34 12.34 22.45", "Mo 1.11 10.12 22.65", "Mo 3.34 7.91 22.83", "Mo -1.11 23.58 23.02", "Mo 1.11 21.35 23.25", "Mo -1.11 19.13 23.43", "Mo 1.11 16.92 23.62", "Mo 3.34 14.70 23.79", "Mo 1.11 12.48 24.01", "Mo 3.34 10.26 24.19", "Mo 1.11 8.04 24.38", "Mo 1.11 23.71 24.59", "Mo -1.11 21.48 24.80", "Mo 1.11 19.26 24.99", "Mo -1.11 17.07 25.24", "Mo 1.11 14.83 25.38", "Mo 3.34 12.59 25.58", "Mo 1.11 10.41 25.81", "Mo 3.34 8.17 25.96", "Mo -1.11 23.83 26.16", "Mo 1.11 21.67 26.38", "Mo -1.11 19.40 26.55", "Mo 1.11 17.15 26.80", "Mo 3.34 14.99 26.82", "Mo 1.11 12.71 27.12", "Mo 3.34 10.49 27.39", "Mo 1.11 8.34 27.40", "Mo 1.11 23.96 27.69", "Mo 1.11 19.67 27.93", "Mo -1.11 21.73 27.99", "Mo 3.34 13.16 28.51", "Mo 1.11 14.99 28.65", "Mo 3.34 16.46 29.08", "Mo -1.11 24.41 29.08", "Mo 1.11 26.23 29.24"]}, "run_times": ["search for the boundary's low forms, on the learned potential NEP89 (in LAMMPS) and the learned potential PET-MAD, 2 runs: 484 to 514 s each on 16 vCPUs (AMD EPYC).", "r²SCAN relaxation of the bulk, in our DFT code (1 atoms): 12 s on 16 vCPUs (AMD EPYC).", "r²SCAN relaxation of one form of the boundary, with single points of it and of the perfect crystal, in our DFT code, 3 runs (144 to 149 atoms): 359 to 580 s each on 32 vCPUs (AMD EPYC, Intel Xeon).", "r²SCAN single points of the bicrystal and the perfect crystal, in our DFT code, 3 runs (144 to 149 atoms): 1,768 to 4,875 s each on 32 vCPUs (AMD EPYC, Intel Xeon).", "search for the weakest cut, on the learned potential PET-MAD (149 atoms): 62 s on 16 vCPUs (AMD EPYC).", "r²SCAN relaxation and single point of the cleaved cell, in our DFT code, 2 runs (149 atoms): 5,979 to 6,512 s each on 32 vCPUs (AMD EPYC 9755, Intel Xeon).", "PBEsol relaxation of the bulk, in our DFT code (1 atoms): 13 s on 16 vCPUs (AMD EPYC).", "PBEsol single points of the bicrystal and the perfect crystal, in our DFT code (149 atoms): 1,576 s on 32 vCPUs (AMD EPYC 9755).", "PBEsol single point of the cleaved cell, in our DFT code (149 atoms): 886 s on 32 vCPUs (AMD EPYC).", "RPBE relaxation of the bulk, in our DFT code (1 atoms): 13 s on 16 vCPUs (AMD EPYC).", "RPBE single points of the bicrystal and the perfect crystal, in our DFT code (149 atoms): 1,613 s on 32 vCPUs (AMD EPYC 9755).", "RPBE single point of the cleaved cell, in our DFT code (149 atoms): 1,016 s on 32 vCPUs (AMD EPYC).", "search for the perfect crystal's weakest flat cut, on the learned potential PET-MAD (72 atoms): 61 s on 8 vCPUs (AMD EPYC).", "r²SCAN relaxation and single point of the cleaved cell, in our DFT code, 2 runs (72 atoms): 1,749 to 3,881 s each on 16 vCPUs (AMD EPYC 9755)."]}